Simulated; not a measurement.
{"formula": "Sn4As3", "space_group": "R-3m", "property": "the optical frequencies, with the atoms that move in each", "method": {"name": "lattice dynamics at Γ, starting from the crystal as relaxed in revPBE", "program": "our DFT code", "run_in": "revPBE", "as_run": ["Our DFT code calculated the vibrations at Γ by perturbation theory in revPBE, for the relaxed crystal."], "in_general": "The harmonic frequencies at the zone centre of the primitive cell are calculated in the ground state's own method and magnetic order, for a metal or an insulator. They leave out the longitudinal shift, anharmonicity and the rest of the zone, so they can't show that a crystal is stable. Against 15 or more crystals' measurements, r²SCAN's and HSE06's highest frequency was typically 2 or 3% off, more if soft. Our DFT code gives the force constants, or VASP the forces on displaced atoms, from which our own scripts take them. The scripts impose the crystal's symmetry and the acoustic sum rule, and find the modes."}, "notes": ["Our DFT code calculated the vibrations at Γ by perturbation theory in revPBE, for the relaxed crystal."], "structure": {"cell": {"a": 4.177, "c": 37.243}, "sites": [["Sn", "6c", 0, 0, 0.1344], ["Sn", "6c", 0, 0, 0.2897], ["As", "3a", 0, 0, 0], ["As", "6c", 0, 0, 0.4297]], "relaxed_in": "revPBE", "starting_structure": "a calculated one from the Materials Project"}, "values": {"lowest_optical_vibration_at_Γ_in_cm⁻¹": 37, "highest_vibration_at_Γ_without_the_longitudinal_shift_in_cm⁻¹": 161}, "notes_on_the_results": {"notes": ["Optical vibrations at Γ in cm⁻¹, each with the element that has the largest share of its kinetic energy: 37 (×2, 78% Sn), 46 (×2, 70% Sn), 60 (71% Sn), 71 (62% Sn), 74 (×2, 95% Sn), 107 (×2, 78% As), 109 (74% As), 122 (89% Sn), 138 (×2, 65% As), 147 (×2, 68% As), 154 (51% As), 161 (64% As).", "Each element's frequency in cm⁻¹, if one of its atoms moved in every primitive cell, all in step, with the other atoms held, as a root mean square over sites and directions: Sn 87 and As 114. The root mean square of all the frequencies at Γ, with the three acoustic ones as zero, is 99 cm⁻¹."]}, "run_times": {"this_calculation": ["Our DFT code, revPBE DFPT Γ-point phonons with their ground state (7 atoms, 675 k-points): 13 min on 16 vCPUs (Intel Xeon)."]}}